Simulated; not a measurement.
{"material": "amorphous SiO₂", "defect": "Ge in place of Si", "method": "These results are calculated by density functional theory, in the hybrid HSE06 unless a key names another functional. The film is modelled by 6 periodic cells, with no surface, which were chosen from 12 for a low energy, a wide gap and few dangling bonds. First the learned potential PET-MAD-S 1.6 quenched them from the melt at about 80 K/ps, with springs to keep hot anions from pairing. r²SCAN then aged each by keeping whichever of over 100 local disturbances lowered it, and r²SCAN+rVV10 relaxed it to zero stress. Plain r²SCAN then relaxed its atoms once more. Each site is a random Si atom of a cell. The film only relaxes about the defect, and isn't melted or annealed with it, so an impurity that was there during growth may be bonded otherwise. Our plane-wave PAW DFT code relaxed each charge at fixed volume and spin, first in r²SCAN (500 eV) from distorted starts and from the neighbouring charges' structures, and then in HSE06 (450 eV) from the best of those, at the k-point (¼, ¼, ¼), with Γ too for the band edges. Spin–orbit coupling and zero-point motion are left out. Charged cells have Kumagai and Oba's correction, and vertical levels that of Gake et al., both in our own code, with the film's dielectric constants from perturbation theory in r²SCAN, at Γ in one to three of its cells.", "known_error": "In our tests, mostly on vacancies, H and main-group guests in oxides and nitrides, a site's thermodynamic level in HSE06 moved by 0.05 eV in VASP at the same structures (root mean square), by 0.2 in a cell four times as large, and by 0.2 with 60% more starts, which moved a mean of six sites by 0.1. Most hardly moved, and a few by 1 eV or more. Those starts moved HSE06's vertical levels by 0.4 eV, and formation energies in both HSE06 and r²SCAN by 0.2, apart from two sites in Si₃N₄. Where we compared them, HSE06's gaps of such cells lay from about 1.5 eV under measured ones (SiO₂ and AlN) to about 1 over (Nb₂O₅), so whether a level near an edge is in a real film's gap isn't settled.", "check_against_measurements": "In HSE06, eleven vertical levels in amorphous oxides were 0.9 eV from measured absorption, photoemission and detrapping energies (root mean square), which misses our bar of 0.6, though an absorption also has the attraction that these leave out. The error in a change was 1.2 eV, against 2.1 for predicting none. HSE06's thermodynamic levels in two silicate glasses failed against redox potentials in melts: under 80% of pairs were in order, and changes were worse than predicting none. A melt compensates each charge and these cells don't, and the errors follow the defect's charge, by about 1 eV for each unit.", "warnings": ["Some of these results are doubtful; see the notes after them."], "definitions": "A level is the Fermi level at which two relaxed charges are equal in energy, whatever barrier lies between them. A vertical level keeps the atoms of its first charge, and has no attraction between electron and hole. Each method's edges are its own highest filled and lowest empty levels of the same cell with nothing added. They can be tail states, and they and the film's own traps can lie on the miscoordinated atoms that a fast quench leaves. U is the level at which a charge gains an electron less that at which it loses one. It is given only at sites where every carrier is on or beside the defect, and the spin on the Ge changes in both steps with no bond between anions made or broken, so its mean needn't be the difference of the mean levels. A carrier counts as spread if under about half of it lies in a sphere of 15 atoms' volume. So small a cell can't hold a shallow, hydrogen-like state. A state with no unpaired electron is spin-restricted. Each method has its own state of each charge, which is the lowest that it found, except that one with a spread carrier has to be 0.7 eV lower to count, and one with a carrier trapped elsewhere 0.5 eV. Charges that weren't tried can be lower, as the film itself can trap further carriers. A bond is any contact within 0.45 Å of the covalent radii's sum that no third atom bridges at over 80°. Formation energies have the Fermi level at the method's own valence edge, and exchange atoms with Ge and Si. They leave out what the glass itself gained, where undoing the defect shows a gain. If the Ge held all the change, its formal valence would be the charge plus 4. An atom's spin or share is that in its Voronoi cell.", "charges_tried": ["+1", "0", "−1", "−2"], "site": "2 of 6", "place_angstrom": [4.12, 8.26, 4.99], "bonds_of_the_Si_that_was_there_in_r2scan": "O at 1.60, O at 1.61, O at 1.62, O at 1.63 Å", "the_host_cells_atoms_by_number_of_bonds_in_r2scan": {"O": {"2": 72}, "Si": {"4": 36}}, "structure_before_relaxing_made_from_the_r2scan_host": {"lattice_angstrom": [[11.727, 0.015, -0.007], [0.015, 11.403, 0.171], [-0.007, 0.171, 11.573]], "positions_angstrom": {"O1": [3.82, 2.45, 1.67], "O2": [4.86, 1.62, 11.24], "O3": [5.85, 9.45, 1.54], "O4": [7.17, 10.68, 3.38], "O5": [0.85, 3.22, 7.81], "O6": [8.36, 8.76, 2.03], "O7": [6.43, 3.31, 5.99], "O8": [9.11, 4.17, 11.43], "O9": [11.18, 3.27, 10.03], "O10": [3.22, 9.47, 1.35], "O11": [8.32, 3.77, 4.19], "O12": [1.16, 5.36, 11.24], "O13": [7.91, 1.78, 7.53], "O14": [8.79, 6.46, 0.84], "O15": [11.63, 5.28, 2.88], "O16": [5.78, 6.83, 11.23], "O17": [3.09, 5.37, 9.44], "O18": [7.32, 2.04, 10.7], "O19": [3.64, 5.29, 0.4], "O20": [8.17, 5.28, 6.36], "O21": [9.35, 11.15, 6.89], "O22": [2.46, 0.52, 0.26], "O23": [4.16, 6.84, 4.23], "O24": [1.59, 3.27, 2.78], "O25": [9.71, 1.6, 11.51], "O26": [4.35, 0.02, 2.32], "O27": [10.11, 4.2, 7.78], "O28": [1.82, 3.36, 5.32], "O29": [9.74, 2.1, 5.67], "O30": [3.39, 2.97, 7.4], "O31": [10.5, 1.63, 8.13], "O32": [2.71, 7.66, 7.98], "O33": [7.91, 6.12, 9.99], "O34": [2.26, 5.29, 6.94], "O35": [10.15, 9.5, 11.03], "O36": [11.37, 3.28, 1.02], "O37": [10.45, 6.17, 10.46], "O38": [9.48, 6.71, 3.33], "O39": [6.07, 1.78, 3.05], "O40": [0.41, 8.67, 6.94], "O41": [2.91, 10.07, 10.35], "O42": [8.49, 11.21, 10.05], "O43": [2.39, 10.21, 7.74], "O44": [5.48, 5.63, 2.1], "O45": [10.49, 5.0, 5.21], "O46": [3.56, 0.79, 8.89], "O47": [9.61, 8.83, 5.98], "O48": [8.69, 1.38, 3.32], "O49": [3.83, 4.37, 3.79], "O50": [10.86, 8.05, 1.54], "O51": [5.88, 4.16, 11.47], "O52": [2.65, 8.63, 5.55], "O53": [0.72, 6.24, 8.84], "O54": [0.58, 7.9, 10.9], "O55": [0.8, 9.96, 0.5], "O56": [4.88, 9.89, 8.46], "O57": [7.2, 9.56, 7.13], "O58": [11.51, 7.32, 4.8], "O59": [6.25, 5.4, 4.52], "O60": [7.83, 11.16, 0.94], "O61": [7.63, 8.71, 10.56], "O62": [7.03, 0.81, 5.27], "O63": [10.34, 6.71, 7.13], "O64": [10.8, 2.86, 3.47], "O65": [5.33, 1.24, 7.14], "O66": [3.54, 1.84, 4.09], "O67": [5.32, 2.93, 9.14], "O68": [4.46, 9.29, 3.81], "O69": [5.12, 8.33, 6.26], "O70": [9.31, 9.15, 8.58], "O71": [6.15, 7.63, 8.66], "O72": [2.7, 3.19, 10.94], "Si73": [8.33, 0.85, 11.11], "Si74": [0.28, 6.41, 10.38], "Si75": [0.06, 3.68, 2.53], "Si76": [5.88, 2.74, 10.65], "Si77": [4.47, 9.85, 2.3], "Si78": [10.8, 6.07, 4.03], "Si79": [5.82, 8.86, 7.63], "Si80": [11.47, 8.79, 0.22], "Si81": [9.37, 1.3, 7.03], "Si82": [6.67, 1.8, 6.49], "Si83": [3.46, 10.57, 8.91], "Si84": [10.33, 3.1, 11.4], "Si85": [8.88, 9.63, 10.06], "Si86": [6.84, 7.34, 10.1], "Si87": [11.11, 3.1, 8.43], "Si88": [3.4, 1.83, 0.23], "Si89": [8.82, 9.66, 7.13], "Si90": [2.02, 8.8, 7.04], "Si91": [7.33, 9.98, 1.93], "Si92": [4.92, 5.55, 3.63], "Si93": [2.36, 10.31, 0.25], "Si94": [10.93, 7.91, 6.2], "Si95": [4.49, 1.52, 2.82], "Si96": [7.23, 0.81, 3.68], "Si97": [7.3, 4.45, 5.26], "Si98": [9.41, 2.56, 4.17], "Si99": [9.04, 5.75, 11.09], "Si100": [2.69, 3.24, 3.97], "Si101": [2.24, 6.15, 8.3], "Si102": [2.64, 4.81, 10.9], "Si103": [4.38, 2.0, 8.19], "Si104": [9.36, 7.51, 1.93], "Si105": [5.25, 5.38, 0.51], "Si106": [9.77, 5.28, 6.65], "Si107": [2.07, 3.68, 6.87], "Ge108": [4.12, 8.26, 4.99]}}, "gap_in_hse06_ev": 7.51, "gap_in_r2scan_ev": 6.36, "levels": [{"charges": "+1/0", "above_valence_edge_in_hse06_ev": 0.01, "below_conduction_edge_in_hse06_ev": 7.5, "notes_on_hse06": ["Here the spin changes on the atoms beside the Ge, and hardly on the Ge itself."]}, {"charges": "0/−1", "above_valence_edge_in_hse06_ev": 6.61, "below_conduction_edge_in_hse06_ev": 0.9, "above_valence_edge_in_r2scan_ev": 5.62}, {"charges": "−1/−2", "above_valence_edge_in_hse06_ev": 6.54, "below_conduction_edge_in_hse06_ev": 0.97, "above_valence_edge_in_r2scan_ev": 5.56}, {"charges": "0/−2", "above_valence_edge_in_hse06_ev": 6.58, "below_conduction_edge_in_hse06_ev": 0.93, "above_valence_edge_in_r2scan_ev": 5.59}], "vertical_levels": [{"from_charge": "+1", "to_charge": "0", "above_valence_edge_in_hse06_ev": 1.71, "below_conduction_edge_in_hse06_ev": 5.8}, {"from_charge": "−1", "to_charge": "0", "above_valence_edge_in_hse06_ev": 3.79, "below_conduction_edge_in_hse06_ev": 3.72}, {"from_charge": "−1", "to_charge": "−2", "above_valence_edge_in_hse06_ev": 8.35, "below_conduction_edge_in_hse06_ev": -0.84, "notes_on_hse06": ["Here it lies within the conduction band."]}, {"from_charge": "−2", "to_charge": "−1", "above_valence_edge_in_hse06_ev": 4.49, "below_conduction_edge_in_hse06_ev": 3.02}], "u_by_charge_in_hse06_ev": {"−1": -0.06}, "states_in_hse06": [{"charge": "+1", "unpaired_electrons": 1, "carriers": "on or beside the defect", "lowest_of_the_charges_tried_at_fermi_levels": "below 0.01 eV", "correction_included_in_hse06_ev": 0.47, "bonds_of_the_added_Ge": "O at 1.70, O at 1.71, O at 1.74, O at 1.82 Å", "atoms_with_most_spin": [{"atom": "O23", "spin": 0.58, "from_the_added_atom_angstrom": 1.8, "bonds": "Si at 1.71, Ge at 1.82 Å"}, {"atom": "O68", "spin": 0.3, "from_the_added_atom_angstrom": 1.7, "bonds": "Si at 1.66, Ge at 1.74 Å"}], "other_minima": [{"uncorrected_energy_over_this_in_hse06_ev": -0.14, "unpaired_electrons": 1, "carriers": "some trapped elsewhere in the film"}], "unpaired_electrons_tried_in_either_method": [1], "starts": {"HSE06": 3, "r²SCAN": 9}, "largest_force_ev_per_angstrom": 0.034, "relaxed_positions_of_atoms_that_moved_over_0.15_angstrom": {"O1": [3.7, 2.22, 1.72], "O3": [5.86, 9.68, 1.38], "O23": [3.99, 6.76, 3.97], "O26": [4.15, -0.22, 2.72], "O39": [5.95, 1.64, 2.99], "O44": [5.58, 5.51, 2.07], "O52": [2.58, 8.82, 5.49], "O54": [0.64, 7.84, 11.09], "O60": [7.99, 11.17, 0.98], "O68": [4.74, 8.82, 3.53], "O69": [5.22, 8.12, 6.32], "Si92": [4.97, 5.43, 3.54], "Si95": [4.37, 1.36, 2.9]}}, {"charge": "0", "unpaired_electrons": 0, "lowest_of_the_charges_tried_at_fermi_levels": "above 0.01 eV and below 6.58 eV", "formation_energy_in_r2scan_ev": 3.9, "bonds_of_the_added_Ge": "O at 1.72, O at 1.72, O at 1.74, O at 1.74 Å", "unpaired_electrons_tried_in_either_method": [0], "starts": {"HSE06": 2, "r²SCAN": 9}, "largest_force_ev_per_angstrom": 0.028, "relaxed_positions_of_atoms_that_moved_over_0.15_angstrom": {"O1": [3.7, 2.31, 1.71], "O3": [5.87, 9.64, 1.36], "O23": [3.91, 6.59, 4.24], "O26": [4.17, -0.13, 2.49], "O39": [5.93, 1.68, 3.05], "O49": [3.9, 4.16, 3.78], "O52": [2.61, 8.82, 5.48], "O54": [0.61, 7.85, 11.06], "O60": [7.98, 11.17, 0.99], "O66": [3.4, 1.72, 4.14], "O68": [4.72, 8.97, 3.56], "O69": [5.19, 8.18, 6.32], "Si95": [4.35, 1.39, 2.87]}}, {"charge": "−1", "unpaired_electrons": 1, "carriers": "on or beside the defect", "formation_energy_in_r2scan_ev": 9.52, "correction_included_in_hse06_ev": 0.4, "bonds_of_the_added_Ge": "O at 1.78, O at 1.80, O at 1.89, O at 1.93 Å", "atoms_with_most_spin": [{"atom": "Ge108", "spin": 0.53}, {"atom": "O68", "spin": 0.17, "from_the_added_atom_angstrom": 1.9, "bonds": "Si at 1.57, Ge at 1.89 Å"}, {"atom": "O69", "spin": 0.14, "from_the_added_atom_angstrom": 1.9, "bonds": "Si at 1.57, Ge at 1.93 Å"}], "unpaired_electrons_tried_in_either_method": [1], "starts": {"HSE06": 1, "r²SCAN": 18}, "largest_force_ev_per_angstrom": 0.028, "relaxed_positions_of_atoms_that_moved_over_0.15_angstrom": {"O1": [3.64, 2.19, 1.67], "O10": [3.42, 9.69, 0.61], "O16": [5.86, 6.82, 11.36], "O17": [3.1, 5.57, 9.42], "O22": [2.28, 0.65, -0.03], "O23": [4.1, 6.57, 4.42], "O26": [4.11, -0.29, 2.5], "O29": [9.79, 1.95, 5.56], "O30": [3.52, 3.13, 7.4], "O32": [2.6, 7.8, 7.87], "O39": [5.88, 1.55, 3.01], "O40": [0.38, 8.8, 6.81], "O41": [2.38, 10.24, 9.92], "O43": [2.46, 10.35, 7.36], "O46": [3.52, 0.87, 8.76], "O48": [8.56, 1.4, 3.23], "O49": [3.97, 4.13, 3.78], "O52": [2.54, 8.66, 5.31], "O66": [3.38, 1.68, 4.1], "O68": [3.82, 8.53, 2.89], "O69": [4.99, 8.2, 6.48], "O71": [6.12, 7.71, 8.83], "O72": [2.79, 3.31, 10.88], "Si77": [4.31, 9.68, 1.94], "Si83": [3.34, 10.67, 8.67], "Si90": [2.01, 8.89, 6.78], "Si93": [2.21, 10.44, -0.1], "Si95": [4.29, 1.25, 2.83], "Si101": [2.21, 6.3, 8.27], "Ge108": [4.21, 8.32, 4.72]}}, {"charge": "−2", "unpaired_electrons": 0, "carriers": "on or beside the defect", "lowest_of_the_charges_tried_at_fermi_levels": "above 6.58 eV", "formation_energy_in_r2scan_ev": 15.08, "correction_included_in_hse06_ev": 1.59, "bonds_of_the_added_Ge": "O at 1.85, O at 1.93, O at 1.93 Å", "other_minima": [{"uncorrected_energy_over_this_in_hse06_ev": 0.07, "unpaired_electrons": 0}], "unpaired_electrons_tried_in_either_method": [0, 2], "starts": {"HSE06": 2, "r²SCAN": 37}, "largest_force_ev_per_angstrom": 0.023, "relaxed_positions_of_atoms_that_moved_over_0.15_angstrom": {"O5": [0.67, 3.19, 7.63], "O7": [6.35, 3.38, 5.84], "O12": [1.35, 5.28, 11.32], "O13": [7.74, 1.82, 7.44], "O16": [6.02, 6.72, 11.31], "O18": [7.39, 1.91, 10.55], "O19": [3.89, 5.15, 0.31], "O23": [4.67, 6.95, 2.55], "O26": [4.25, -0.07, 2.45], "O28": [1.92, 3.47, 5.26], "O30": [3.23, 2.96, 7.5], "O31": [10.31, 1.69, 8.13], "O33": [8.13, 6.18, 9.97], "O34": [2.12, 5.3, 7.0], "O35": [10.32, 9.36, 10.95], "O37": [10.61, 6.09, 10.73], "O39": [6.08, 1.69, 2.89], "O40": [0.28, 8.69, 7.1], "O42": [8.68, 11.15, 10.08], "O43": [2.28, 10.21, 7.91], "O44": [5.91, 4.78, 1.91], "O49": [3.85, 4.58, 3.65], "O51": [6.03, 4.09, 11.06], "O52": [2.43, 8.88, 5.58], "O54": [0.75, 7.82, 11.13], "O59": [6.23, 5.52, 4.35], "O61": [7.76, 8.7, 10.63], "O65": [5.15, 1.28, 6.87], "O66": [3.64, 2.01, 4.04], "O67": [5.38, 2.75, 8.95], "O68": [4.46, 9.22, 3.95], "O69": [5.05, 8.26, 6.46], "O72": [2.81, 3.14, 10.82], "Si74": [0.43, 6.35, 10.56], "Si76": [5.96, 2.61, 10.45], "Si77": [4.44, 9.7, 2.46], "Si81": [9.22, 1.34, 6.99], "Si82": [6.54, 1.87, 6.35], "Si86": [6.98, 7.33, 10.16], "Si92": [5.09, 5.58, 3.14], "Si97": [7.22, 4.55, 5.12], "Si100": [2.8, 3.41, 3.9], "Si102": [2.81, 4.77, 10.86], "Si103": [4.29, 1.92, 8.07], "Si105": [5.5, 5.16, 0.41], "Ge108": [3.9, 7.79, 4.98]}}], "notes_on_the_results": {"warnings": ["HSE06 often shares a hole between two O in silica, as at five of our six sites of Al there, where spin resonance finds it on one."]}}